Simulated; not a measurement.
{"material": "amorphous Al₅₈Hf₃₀La₁₂ oxide", "family": "amorphous high-κ oxides", "design": {"base": "Al", "second": "Hf", "second_percent": 30, "third": "La", "third_percent": 12, "fourth": null, "fourth_percent": 0, "nitrogen": 0}, "nominal_atomic_percent": {"Al": 21.89, "Hf": 11.32, "La": 4.53, "O": 62.26}, "method": "One cell of this glass, which learned potentials quenched from the melt and DFT then relaxed. One cell's values scatter about the glass's. Springs kept the hot anions from pairing. So fast a quench leaves more disorder than a real glass has, and the composition may really crystallise or unmix. VASP then calculated the cells in r²SCAN+rVV10 at one k-point, without spin. A cell counts as relaxed if no force is over 0.15 eV/Å. A learned potential proposes how the ions follow a strain or a field, and directions in which it slides are pinned. That can leave one cell's modulus a fifth too high. The moduli are Voigt's averages, an upper bound. Neighbours are counted within 1.32 times the cation's usual distance to its three nearest anions, and their means are over the cations. The mean bond length averages each kind of bond's median. The formation energy is from the elements' crystals and molecules, whose runs had their own cutoff and k-meshes, with no correction. The electrons' responses are plain r²SCAN's. The spectrum is of independent electrons on a finer mesh, with the empty bands raised by HSE06's shift. Tauc's line is fitted where α is 30,000 to 200,000 per cm, and no gap is given where it ends well below the cells' lowest transitions. The index is at 633 nm, from ε∞ in a finite field, with that spectrum's dispersion.", "check_against_measurements": {"summary": "Against measurements on dense films and bulk glasses of oxides and oxynitrides, this method's mean error, and its root-mean-square error in a change, were: density 1% low and 5% (45 cases); Young's modulus 18% low and 21% (29 cases); index 1% high and 3% (34 cases); dielectric constant κ 3% low and 37% (76 cases); Tauc gap 13% low and 23% (31 cases, and 1 with no value). Over amorphous materials of all sorts, they were 1% high and 2% for 50 bond lengths, and 1% high and 13% for 53 coordination numbers. No formation energy or thermal conductivity was compared.", "properties": {"density": {"bar": "met", "least_change_taken_as_resolved": "12%"}, "Young's modulus": {"bar": "missed, with an error in a change of 21% (23% among films), against a bar of 11% and 64% for predicting no change", "least_change_taken_as_resolved": "26%"}, "refractive index": {"bar": "missed, with an error in a change of 4.1% among films, against a bar of 3.5% and 19% for predicting no change", "least_change_taken_as_resolved": "7%"}, "dielectric constant κ": {"bar": "missed, with an error in a change of 37% (45% among films), against a bar of 15% and 90% for predicting no change", "least_change_taken_as_resolved": "57%"}, "Tauc gap": {"bar": "missed, with an error in a change of 23%, against a bar of 9% and 39% for predicting no change", "least_change_taken_as_resolved": "26%"}, "mean bond length": {"bar": "missed, with an error in a change of 2.7% among films, against a bar of 2% and 22% for predicting no change", "least_change_taken_as_resolved": "4%"}, "mean coordination number": {"bar": "missed, with an error in a change of 13% (15% among films), against a bar of 10% and 69% for predicting no change", "least_change_taken_as_resolved": "17%"}}}, "atoms_in_the_cell": {"Al": 22, "Hf": 11, "La": 4, "O": 61}, "density_g_per_cm3": 5.781, "youngs_modulus_gpa": 158.706, "mean_coordination": 5.459, "mean_bond_length_angstrom": 2.027, "formation_energy_ev_per_atom": -3.462, "static_dielectric_constant": 12.08, "refractive_index": 1.863, "tauc_gap_ev": 5.932, "bulk_modulus_gpa": 126.18, "shear_modulus_gpa": 61.496, "electronic_dielectric_constant": 3.396, "hse06_gap_between_levels_at_gamma_ev": 5.56, "failures": [], "structure_from_the_learned_potential": {"cubic_cell_side_angstrom": 10.556, "positions_angstrom": {"Al": [[7.727, 7.545, 0.726], [8.093, 5.685, 3.18], [8.832, 10.174, 1.84], [4.089, 3.537, 4.987], [7.761, 5.817, 8.683], [9.09, 9.252, 4.956], [10.096, 1.604, 5.458], [5.602, 8.993, 7.675], [3.174, 3.905, 0.548], [5.028, 6.516, 7.814], [1.416, 2.891, 7.179], [6.625, 7.619, 5.186], [5.985, 3.483, 2.399], [2.071, 1.341, 4.29], [9.608, 3.742, 8.16], [6.088, 0.894, 8.61], [2.537, 6.129, 5.666], [5.83, 9.583, 1.882], [9.708, 5.227, 0.588], [1.657, 6.831, 1.049], [10.188, 6.626, 6.514], [3.069, 9.951, 1.875]], "Hf": [[1.9, 5.868, 8.809], [9.183, 2.507, 2.681], [0.539, 9.276, 7.24], [0.894, 1.343, 10.199], [3.385, 9.152, 9.764], [3.637, 9.17, 4.719], [0.901, 8.383, 3.498], [8.528, 9.379, 9.013], [4.836, 3.569, 8.016], [7.847, 2.584, 10.037], [3.23, 0.614, 7.054]], "La": [[4.506, 6.296, 2.584], [7.633, 3.993, 5.719], [6.194, 0.706, 4.828], [1.155, 4.449, 3.417]], "O": [[3.458, 5.165, 4.512], [10.312, 7.96, 5.227], [4.698, 9.588, 6.323], [2.009, 2.615, 0.617], [1.41, 1.49, 5.983], [9.824, 10.487, 5.965], [7.54, 0.638, 9.777], [5.069, 7.667, 4.401], [2.412, 7.519, 4.571], [6.051, 5.278, 8.522], [8.397, 1.861, 4.607], [10.311, 10.25, 8.914], [6.998, 10.023, 7.769], [3.687, 0.808, 5.046], [4.522, 9.863, 0.734], [6.277, 7.898, 1.611], [0.304, 1.999, 3.822], [2.011, 10.295, 3.318], [0.484, 6.069, 10.397], [9.259, 8.264, 7.481], [5.387, 4.259, 6.189], [4.68, 3.924, 1.396], [2.585, 7.315, 10.118], [3.41, 4.45, 9.382], [4.622, 10.443, 8.691], [1.941, 1.714, 8.472], [9.839, 2.473, 9.495], [2.789, 2.874, 3.861], [2.524, 5.328, 1.497], [0.856, 5.523, 5.613], [2.564, 8.183, 2.012], [0.82, 4.291, 8.229], [7.851, 3.171, 7.991], [9.712, 1.051, 1.307], [8.72, 8.994, 0.554], [3.17, 3.178, 6.695], [7.38, 9.183, 4.977], [7.192, 10.553, 2.369], [5.299, 1.674, 7.126], [10.125, 2.954, 6.607], [7.86, 6.487, 4.716], [6.474, 5.092, 2.941], [2.038, 10.321, 0.428], [7.429, 2.853, 1.55], [8.609, 4.733, 9.84], [9.051, 4.332, 3.764], [5.554, 2.815, 3.992], [6.215, 7.421, 6.881], [2.262, 9.695, 8.26], [10.164, 3.862, 1.552], [8.975, 5.502, 7.342], [3.402, 6.121, 7.236], [0.985, 7.222, 7.582], [0.475, 6.807, 2.444], [9.667, 9.458, 3.252], [4.595, 9.981, 3.102], [7.694, 7.369, 9.527], [2.032, 9.623, 5.899], [4.8, 7.922, 8.842], [5.806, 2.489, 9.486], [8.571, 6.251, 1.558]]}}, "structure_relaxed_by_dft": {"cubic_cell_side_angstrom": 10.55, "positions_angstrom": {"Al": [[7.724, 7.541, 0.72], [8.096, 5.685, 3.17], [8.832, 10.169, 1.828], [4.08, 3.548, 4.988], [7.752, 5.807, 8.677], [9.087, 9.254, 4.947], [10.094, 1.601, 5.458], [5.599, 8.988, 7.68], [3.17, 3.9, 0.545], [5.025, 6.507, 7.804], [1.409, 2.892, 7.183], [6.62, 7.618, 5.177], [5.982, 3.485, 2.403], [2.072, 1.34, 4.288], [9.595, 3.738, 8.167], [6.098, 0.891, 8.606], [2.514, 6.136, 5.664], [5.835, 9.6, 1.879], [9.707, 5.214, 0.581], [1.654, 6.832, 1.041], [10.165, 6.639, 6.516], [3.068, 9.951, 1.878]], "Hf": [[1.898, 5.867, 8.801], [9.177, 2.495, 2.681], [0.549, 9.271, 7.24], [0.88, 1.332, 10.195], [3.386, 9.15, 9.765], [3.632, 9.167, 4.724], [0.899, 8.385, 3.487], [8.528, 9.361, 9.004], [4.834, 3.561, 8.014], [7.836, 2.57, 10.04], [3.225, 0.615, 7.066]], "La": [[4.503, 6.299, 2.57], [7.639, 3.997, 5.723], [6.178, 0.706, 4.841], [1.155, 4.442, 3.415]], "O": [[3.44, 5.175, 4.505], [10.308, 7.967, 5.222], [4.692, 9.582, 6.328], [2.008, 2.612, 0.602], [1.41, 1.493, 5.981], [9.821, 10.478, 5.965], [7.544, 0.619, 9.773], [5.058, 7.657, 4.399], [2.391, 7.531, 4.587], [6.044, 5.271, 8.527], [8.394, 1.862, 4.614], [10.309, 10.234, 8.919], [7.002, 10.017, 7.755], [3.685, 0.81, 5.049], [4.522, 9.871, 0.737], [6.281, 7.912, 1.611], [0.306, 1.984, 3.815], [2.022, 10.281, 3.331], [0.48, 6.074, 10.385], [9.267, 8.236, 7.476], [5.382, 4.264, 6.186], [4.669, 3.912, 1.405], [2.582, 7.311, 10.108], [3.411, 4.45, 9.375], [4.632, 10.43, 8.692], [1.94, 1.711, 8.469], [9.823, 2.45, 9.475], [2.794, 2.872, 3.859], [2.517, 5.325, 1.484], [0.838, 5.524, 5.607], [2.565, 8.179, 2.011], [0.81, 4.288, 8.236], [7.829, 3.159, 7.982], [9.715, 1.05, 1.293], [8.727, 8.983, 0.55], [3.165, 3.185, 6.692], [7.376, 9.18, 4.963], [7.201, 0.019, 2.363], [5.299, 1.671, 7.123], [10.115, 2.951, 6.61], [7.865, 6.487, 4.71], [6.472, 5.096, 2.937], [2.026, 10.314, 0.438], [7.422, 2.849, 1.558], [8.617, 4.713, 9.817], [9.047, 4.323, 3.747], [5.554, 2.823, 4.001], [6.211, 7.418, 6.873], [2.261, 9.699, 8.27], [10.159, 3.846, 1.544], [8.964, 5.497, 7.341], [3.399, 6.124, 7.225], [1.002, 7.216, 7.56], [0.475, 6.805, 2.432], [9.667, 9.467, 3.245], [4.606, 9.974, 3.107], [7.691, 7.358, 9.516], [2.039, 9.633, 5.914], [4.799, 7.908, 8.843], [5.805, 2.479, 9.488], [8.558, 6.232, 1.54]]}}, "run_times": ["melt and quench on the learned potential PET-MAD-S 1.6 (with VASP's single points, to correct its pressure), 6 runs (98 to 101 atoms): 4,028 to 6,135 s each on 4 vCPUs (AMD EPYC, Intel Xeon).", "r²SCAN+rVV10 relaxation in VASP, 6 runs (98 to 101 atoms): 238 to 4,063 s each on 16 vCPUs (AMD EPYC, Intel Xeon).", "r²SCAN response to a field in VASP, 4 runs (98 to 101 atoms): 736 to 1,360 s each on 16 vCPUs (AMD EPYC, Intel Xeon).", "r²SCAN+rVV10 force constants in VASP, 4 runs (98 to 101 atoms): 296 to 514 s each on 16 vCPUs (AMD EPYC).", "r²SCAN+rVV10 elastic constants in VASP, 6 runs (98 to 101 atoms): 631 to 1,398 s each on 16 vCPUs (AMD EPYC, Intel Xeon).", "HSE06 levels in VASP, 4 runs (98 to 101 atoms): 200 to 314 s each on 16 vCPUs (AMD EPYC, Intel Xeon).", "r²SCAN optical spectrum in VASP, 4 runs (98 to 101 atoms): 405 to 1,732 s each on 16 vCPUs (AMD EPYC, Intel Xeon)."]}